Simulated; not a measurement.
{"reaction": "[In(NO₃)₂(H₂O)₄]⁺ + NO₃⁻ ⇌ [In(NO₃)₃(H₂O)₃] + H₂O", "what": "Binding of NO₃⁻, to give In(III) with 3 × nitrate, at a net charge of 0", "ligand": {"name": "nitrate", "as_a_neutral_molecule": "HNO₃", "SMILES_without_its_movable_protons,_and_with_its_donors_numbered": "[O-:1][N+]([O-:2])=[O:3]"}, "about": "An equilibrium in water at 25 °C and infinite dilution, of the sort that decides what wet etches, cleans and polishes dissolve and keep in solution. A complex here has one central atom, and is given in its lowest form found, with whatever number of bound waters that has. Ions and ligands are crossed to fill series, so many of these species would really precipitate, polymerise or react further, or form too slowly to be seen, and none of that is considered.", "series": ["Binding of NO₃⁻, to give M(III) with 3 × nitrate, at a net charge of 0", "Binding of L, with a charge of −1, to give In(III) with 3 × L, at a net charge of 0", "Binding of NO₃⁻, to give In(III) with n × nitrate, at a net charge of +3 − n"], "method": {"solvent": "There are two models of the water, both inside a continuum. The fuller one gives each solute 12 explicit outer waters, beyond any that are bound to its centre. The other has no outer waters. The continuum has no hydrogen bonds, and hydrates small or highly charged ions too weakly, so without outer waters a reaction that neutralises charge is often too favourable by many powers of ten.", "structures": "The learned potential OrbMol-v2, with a cheap continuum and corrections from DFT, searched the number of bound waters, the donors, the protons' places, the shape and the conformation. The lowest forms were then relaxed in B3LYP-D4 by PySCF, in C-PCM water with SMD's radii, with def2-SVP on H to F, def2-TZVP on heavier atoms (less the main groups' f functions), and diffuse functions on N, chalcogens and halogens. They were ranked by their free energy in ωB97M-V, the main method, less 8 kJ/mol for each bound water, which is our estimate of its gain from outer waters. The lowest was given outer waters, as were any close second and any likely form with one or two more bound waters, which may last only among outer ones. The lowest of those was then taken, by that method and the potential's vibrations, or by DFT's own where those were in doubt. It's used in every method. The model with no outer waters uses the form from which that cluster was begun, which needn't be its own lowest. Except under its clusters, a species is described below as it is with no outer waters.", "outer_waters": "The learned potential searched about 250 arrangements of the outer waters on that form, and B3LYP-D4 relaxed the whole of the likeliest cluster in which the solute keeps its protons and ligands. Its vibrations are from one-sided differences of DFT's forces, less the potential's estimate of their anharmonic error. A solute X has the chemical potential of X(H₂O)₁₂, less that of (H₂O)₁₂ at a twelfth of the liquid's concentration. One minimum so stands for the liquid's many arrangements. Bound waters may come off as it relaxes, which leaves more than 12 outer ones, and those further ones are subtracted at water's own chemical potential. The solute's conformation isn't searched again among the waters, so it may keep an inner hydrogen bond that they would really open. A free ligand, or an ion with only water's ligands, usually has the mean of two or three independent searches. Any CCSD(T) value with outer waters is ωB97M-V's, plus what CCSD(T) changes in the reaction without them, in which each proton is for this counted as H₃O⁺ less H₂O. There is none if a species has another form among the waters.", "free_energies": "All methods share the terms for nuclear motion: a rigid rotor with B3LYP-D4's unscaled harmonic vibrations, from differences of its forces, with Grimme's free-rotor entropy for modes under about 100 cm⁻¹. Small imaginary wavenumbers, which waters' nearly free turns often give, count as real. The terms include the spin's multiplicity and the symmetry number, which for a complex and its clusters is that of its donors on the nearest ideal polyhedron, halved if it's chiral and its ligand isn't. A linear complex has the whole molecule's, if that is larger. Other forms, conformers and orbital degeneracy aren't counted. Solutes are at 1 mol/L, and water is the pure liquid.", "energies": "Final energies are single points by PySCF, in the def2-TZVPD basis with density fitting, in SMD's continuum of water at 25 °C, with SMD18's radii for Br and I and at least 2 Å for each metal. Elements past Kr have def2's scalar-relativistic core potentials, and there is no other relativity, no spin–orbit coupling and no counterpoise correction. The second continuum is C-PCM, with 1.2 times the van der Waals radii (1.32 Å for H, and at least 2.4 Å for metals) and no surface tensions. The values in a vacuum are on the same structures. There most ions with two or more negative charges don't bind their last electrons, which only the basis holds in.", "water": "With outer waters, a water molecule's chemical potential is the step from (H₂O)₁₂ to (H₂O)₁₃, by the means of about 16 searches of each. Without them, it's that of one molecule in the continuum, at 55.34 mol/L.", "properties": "Charges, spins and Wiberg's bond orders are of ωB97M-V's orbitals in SMD, in intrinsic atomic orbitals that are built on the free atoms' Hartree–Fock orbitals. The frontier levels are that calculation's too, where the lowest empty one is often a diffuse state, and the dipole is about the centre of mass.", "tests": "Of 464 species that were searched again with twice the starts, 13 came out over 14 kJ/mol lower with outer waters, which is 2.5 powers of ten in a constant, and 13 as much higher. The largest fall was 25 kJ/mol. Of 925 searches of outer waters on ions that had several, 1 ended over 25 kJ/mol above their middle one, or the lower of two. Such a stray is left out, but wouldn't be noticed in a complex with a ligand, which nearly always has only one. In 189 reactions with no outer waters, ωB97M-V/def2-QZVPPD was 2.9 kJ/mol from the main method on average (4.2% of their free energies' mean size). In 189 reactions with no outer waters, ωB97M-V by Psi4 was 0.9 kJ/mol from the main method on average (1.3% of their free energies' mean size).", "runs": "The runs below include those on rival forms, whose warnings needn't apply to the forms that are used."}, "results": [{"model": "with 12 outer waters", "equation": "[In(NO₃)₂(H₂O)₄]⁺ + NO₃⁻ ⇌ [In(NO₃)₃(H₂O)₃] + H₂O", "known_error": "Against 553 binding constants that were measured, or follow from measured constants, ωB97M-V's values with 12 outer waters were 2.5 powers of ten off on average (50% of their mean size), with a mean error of +1.8. The other methods' average misses were: PBE0-D3(BJ) 3.3, r²SCAN-D4 2.9, CCSD(T) 2.5 (on 131). Between like-charged cases that differ only in the ion or the ligand, the 2741 changes were off by 67% of their measured mean size, and 92% of the 1754 of a power of ten or more had the right sign. Within one oxidation state, the 2708 changes were off by 67% of their measured mean size, and 92% of the 1736 of a power of ten or more had the right sign. The check of ωB97M-V, whose marks were 2 powers of ten, 50% and 85%, was missed. For the 270 with a ligand that we class, like this one, as binding by one donor, the mean error was +0.3, with a standard deviation of 1.9. For the 47 with this case's charges, the mean error was +0.0, with a standard deviation of 2.1. For the 17 with this ion, the mean error was +0.4, with a standard deviation of 2.4. For the 27 with this ligand, the mean error was +0.6, with a standard deviation of 1.5.", "scatter": "Independent searches of one solute's outer waters scatter by about 6 kJ/mol, which here is a standard deviation of about 1.5 in the value.", "log₁₀ K of binding": {"ωB97M-V": -1.1, "PBE0-D3(BJ)": -1.1, "r²SCAN-D4": -0.9}, "agreement": "The 3 methods agree in sign, and span 0.2, or 18% of ωB97M-V's value. They share the structures and the model of the water, whose errors aren't in that spread."}, {"model": "with no outer waters", "equation": "[In(NO₃)₂(H₂O)₄]⁺ + NO₃⁻ ⇌ [In(NO₃)₃(H₂O)₃] + H₂O", "known_error": "Against 553 binding constants that were measured, or follow from measured constants, ωB97M-V's values with no outer waters were 9.3 powers of ten off on average (185% of their mean size), with a mean error of +9.3. The other methods' average misses were: PBE0-D3(BJ) 10.0, r²SCAN-D4 10.1, LC-ωPBE-D3(BJ) 10.4, CCSD(T) 9.1 (on 188). Between like-charged cases that differ only in the ion or the ligand, the 2741 changes were off by 121% of their measured mean size, and 93% of the 1754 of a power of ten or more had the right sign. Within one oxidation state, the 2708 changes were off by 120% of their measured mean size, and 93% of the 1736 of a power of ten or more had the right sign. The check of ωB97M-V, whose marks were 2 powers of ten, 50% and 85%, was missed. For the 270 with a ligand that we class, like this one, as binding by one donor, the mean error was +6.9, with a standard deviation of 5.1. For the 47 with this case's charges, the mean error was +7.4, with a standard deviation of 4.2. For the 17 with this ion, the mean error was +11.2, with a standard deviation of 5.1. For the 27 with this ligand, the mean error was +2.0, with a standard deviation of 1.7.", "log₁₀ K of binding": {"ωB97M-V": 2.2, "PBE0-D3(BJ)": 2.3, "r²SCAN-D4": 2.9, "LC-ωPBE-D3(BJ)": 1.7}, "agreement": "The 4 methods agree in sign, and span 1.2, or 55% of ωB97M-V's value. They share the structures and the model of the water, whose errors aren't in that spread.", "in_another_continuum": {"ωB97M-V in C-PCM": 6.3}}], "free_energy's_parts_kJ_per_mol": {"ωB97M-V energy in a vacuum": -506.6, "ωB97M-V SMD solvation": 488.8, "B3LYP-D4 nuclear motion, with spin and symmetry": 5.1, "total with no outer waters": -12.7, "ωB97M-V change to the model with outer waters": 18.9, "total with 12 outer waters": 6.1}, "species": [{"species": "[In(NO₃)₂(H₂O)₄]⁺", "spin": "singlet", "coordination_number": 6, "shape": "octahedral", "opposite_each_other": ["H₂O and H₂O", "H₂O and H₂O", "O of NO₃ and O of NO₃"], "bonds_to_the_centre": [{"donor": "O of NO₃", "B3LYP-D4_lengths_Å": [2.183, 2.191], "ωB97M-V_bond_orders": [0.37, 0.36]}, {"donor": "H₂O", "B3LYP-D4_lengths_Å": [2.205, 2.206, 2.21, 2.211], "ωB97M-V_bond_orders": [0.32, 0.32, 0.32, 0.31]}], "ωB97M-V_charges_e": {"In": 1.67, "NO₃, on average": -0.71, "H₂O, on average": 0.19}, "most_positive_proton": {"on": "O", "ωB97M-V_charge_e": 0.448, "B3LYP-D4_bond_length_Å": 0.974}, "ωB97M-V_levels_eV": {"highest filled": -10.866, "lowest empty": 0.056}, "ωB97M-V_dipole_D": 3.23, "ωB97M-V_SMD_solvation_energy_kJ_per_mol": -422.0, "B3LYP-D4_zero_point_energy_kJ_per_mol": 349.0, "symmetry_number": 8, "searched": {"relaxations by the learned potential": 792, "constitutions ranked by DFT": 41, "forms that DFT began to relax": 14}, "other_forms": [{"form": "[In(NO₃)₂(H₂O)₄]⁺", "spin": "singlet", "shape": "pentagonal bipyramidal", "donors": {"O of NO₃": 3, "H₂O": 4}, "free_energy_above_it_with_no_outer_waters_kJ_per_mol": {"ωB97M-V": -9.9, "PBE0-D3(BJ)": -5.7, "r²SCAN-D4": -10.9, "LC-ωPBE-D3(BJ)": -6.5}}, {"form": "[In(NO₃)₂(H₂O)₃]⁺", "spin": "singlet", "shape": "pentagonal bipyramidal", "donors": {"O of NO₃": 4, "H₂O": 3}, "free_energy_above_it_with_no_outer_waters_kJ_per_mol": {"ωB97M-V": -7.1, "PBE0-D3(BJ)": -4.2, "r²SCAN-D4": -6.9, "LC-ωPBE-D3(BJ)": -7.8}}], "forms_compared_with_outer_waters": {"about": "Each is from its own search, and as DFT left it. Their free energies are by ωB97M-V and the learned potential's vibrations, and are unsure by about 10 kJ/mol. ", "forms": [{"form": "[In(NO₃)₂(H₂O)₄]⁺", "spin": "singlet", "shape": "octahedral", "donors": {"O of NO₃": 2, "H₂O": 4}, "free_energy_kJ_per_mol": 0}, {"form": "[In(NO₃)₂(H₂O)₄]⁺", "spin": "singlet", "shape": "pentagonal bipyramidal", "donors": {"O of NO₃": 3, "H₂O": 4}, "free_energy_kJ_per_mol": 6}]}, "its_clusters_with_outer_waters": [{"hydrogen_bonds_given_to_the_outer_waters": 7, "hydrogen_bonds_taken_from_them": 6, "ωB97M-V_charge_on_them_e": 0.53, "B3LYP-D4_bonds_to_the_centre_Å": {"O of NO₃": [2.216, 2.25], "H₂O": [2.173, 2.182, 2.184, 2.197]}, "ωB97M-V_chemical_potential_less_that_with_no_outer_waters_kJ_per_mol": -51.2}]}, {"species": "NO₃⁻", "spin": "singlet", "ωB97M-V_most_negative_donor's_charge_e": -0.6, "ωB97M-V_levels_eV": {"highest filled": -9.76, "lowest empty": 1.329}, "ωB97M-V_dipole_D": 0.0, "ωB97M-V_SMD_solvation_energy_kJ_per_mol": -255.6, "B3LYP-D4_zero_point_energy_kJ_per_mol": 36.6, "symmetry_number": 6, "searched": {"relaxations by the learned potential": 132, "constitutions ranked by DFT": 1, "forms that DFT began to relax": 1}, "its_clusters_with_outer_waters": [{"hydrogen_bonds_given_to_the_outer_waters": 0, "hydrogen_bonds_taken_from_them": 5, "ωB97M-V_charge_on_them_e": -0.22, "ωB97M-V_chemical_potential_less_that_with_no_outer_waters_kJ_per_mol": 8.0}, {"hydrogen_bonds_given_to_the_outer_waters": 0, "hydrogen_bonds_taken_from_them": 5, "ωB97M-V_charge_on_them_e": -0.22, "ωB97M-V_chemical_potential_less_that_with_no_outer_waters_kJ_per_mol": 6.3}, {"hydrogen_bonds_given_to_the_outer_waters": 0, "hydrogen_bonds_taken_from_them": 6, "ωB97M-V_charge_on_them_e": -0.24, "ωB97M-V_chemical_potential_less_that_with_no_outer_waters_kJ_per_mol": 8.5}]}, {"species": "[In(NO₃)₃(H₂O)₃]", "spin": "singlet", "coordination_number": 6, "shape": "octahedral", "opposite_each_other": ["H₂O and H₂O", "H₂O and O of NO₃", "O of NO₃ and O of NO₃"], "bonds_to_the_centre": [{"donor": "O of NO₃", "B3LYP-D4_lengths_Å": [2.19, 2.204, 2.211], "ωB97M-V_bond_orders": [0.36, 0.35, 0.35]}, {"donor": "H₂O", "B3LYP-D4_lengths_Å": [2.194, 2.195, 2.205], "ωB97M-V_bond_orders": [0.32, 0.33, 0.31]}], "ωB97M-V_charges_e": {"In": 1.62, "NO₃, on average": -0.71, "H₂O, on average": 0.16}, "most_positive_proton": {"on": "O", "ωB97M-V_charge_e": 0.448, "B3LYP-D4_bond_length_Å": 0.974}, "ωB97M-V_levels_eV": {"highest filled": -10.732, "lowest empty": 0.211}, "ωB97M-V_dipole_D": 8.01, "ωB97M-V_SMD_solvation_energy_kJ_per_mol": -158.0, "B3LYP-D4_zero_point_energy_kJ_per_mol": 323.2, "symmetry_number": 2, "searched": {"relaxations by the learned potential": 308, "constitutions ranked by DFT": 29, "forms that DFT began to relax": 9}, "other_forms": [{"form": "[In(NO₃)₃(H₂O)₂]", "spin": "singlet", "shape": "pentagonal bipyramidal", "donors": {"O of NO₃": 5, "H₂O": 2}, "free_energy_above_it_with_no_outer_waters_kJ_per_mol": {"ωB97M-V": -3.9, "PBE0-D3(BJ)": 2.8, "r²SCAN-D4": -2.1, "LC-ωPBE-D3(BJ)": -3.3}}, {"form": "[In(NO₃)₃(H₂O)₄]", "spin": "singlet", "shape": "capped trigonal prismatic", "donors": {"O of NO₃": 3, "H₂O": 4}, "free_energy_above_it_with_no_outer_waters_kJ_per_mol": {"ωB97M-V": 21.5, "PBE0-D3(BJ)": 26.1, "r²SCAN-D4": 16.6, "LC-ωPBE-D3(BJ)": 29.4}}], "B3LYP-D4_harmonic_wavenumbers_cm⁻¹": "10 20 38 40 45 58 72 93 97 102 106 109 125 132 137 143 156 187 204 224 248 283 331 343 363 385 392 503 655 688 707 725 727 734 763 765 767 809 816 817 836 861 1064 1076 1087 1309 1319 1329 1495 1496 1514 1568 1572 1578 3497 3527 3718 3733 3742 3790", "B3LYP-D4_atoms_Å": "In 0.000 0.000 0.000; O -1.646 -1.054 0.988; N -2.674 -1.505 0.334; O -3.545 -2.076 0.979; O -2.729 -1.342 -0.888; O -0.072 1.471 1.649; N -0.668 2.615 1.692; O -0.603 3.248 2.740; O -1.276 3.036 0.698; O 1.796 1.101 -0.649; N 2.370 1.065 -1.806; O 3.245 1.895 -2.029; O 2.034 0.211 -2.637; O 1.323 -1.166 1.324; O 0.244 -1.552 -1.531; O -1.230 1.229 -1.340; H -2.066 0.778 -1.563; H 0.857 -1.174 -2.201; H 0.898 -1.493 2.136; H 2.130 -0.702 1.608; H -0.593 -1.756 -1.986; H -1.464 2.029 -0.815", "forms_compared_with_outer_waters": {"about": "Each is from its own search, and as DFT left it. Their free energies are by ωB97M-V and the learned potential's vibrations, and are unsure by about 10 kJ/mol. ", "forms": [{"form": "[In(NO₃)₃(H₂O)₃]", "spin": "singlet", "shape": "octahedral", "donors": {"O of NO₃": 3, "H₂O": 3}, "free_energy_kJ_per_mol": 0}, {"form": "[In(NO₃)₃(H₂O)₂]", "spin": "singlet", "shape": "pentagonal bipyramidal", "donors": {"O of NO₃": 5, "H₂O": 2}, "free_energy_kJ_per_mol": 15}]}, "its_clusters_with_outer_waters": [{"hydrogen_bonds_given_to_the_outer_waters": 5, "hydrogen_bonds_taken_from_them": 6, "ωB97M-V_charge_on_them_e": 0.32, "B3LYP-D4_bonds_to_the_centre_Å": {"O of NO₃": [2.205, 2.221, 2.272], "H₂O": [2.151, 2.17, 2.215]}, "ωB97M-V_chemical_potential_less_that_with_no_outer_waters_kJ_per_mol": -33.8}], "the_first_cluster's_B3LYP-D4_atoms_Å": "In 0.000 0.000 0.000; O -1.229 -0.024 2.894; N -2.116 -0.521 2.196; O -3.157 -0.985 2.649; O -1.948 -0.558 0.911; O 1.053 2.848 -0.682; N -0.098 3.051 -0.294; O -0.591 4.173 -0.191; O -0.841 2.039 0.024; O 1.815 -0.075 -1.364; N 2.031 0.442 -2.502; O 3.213 0.476 -2.897; O 1.105 0.887 -3.187; O 1.426 0.637 1.479; O 0.473 -2.113 0.140; O -1.131 -0.209 -1.892; H -0.580 0.231 -2.575; H 1.459 -2.271 0.286; H 1.709 -0.070 2.129; H 2.295 0.997 1.107; H 0.025 -2.629 0.885; H -1.150 -1.175 -2.142; O -2.786 -4.709 1.387; H -3.449 -4.642 2.091; H -3.036 -4.011 0.728; O 0.152 -2.221 4.313; H -0.120 -2.792 3.551; H -0.413 -1.434 4.224; O 3.809 1.415 0.725; H 4.194 0.594 0.347; H 3.892 2.065 -0.011; O 2.984 -2.539 0.789; H 2.917 -2.074 1.656; H 3.619 -2.019 0.246; O 4.147 3.026 -1.528; H 5.062 3.327 -1.636; H 4.033 2.338 -2.207; O -0.997 -2.860 -2.103; H -0.647 -3.362 -2.854; H -0.300 -2.856 -1.412; O 1.905 -5.053 1.460; H 2.423 -4.262 1.196; H 2.406 -5.449 2.189; O -3.260 -2.734 -0.440; H -2.574 -2.899 -1.120; H -2.926 -1.945 0.031; O 4.648 -0.877 -0.687; H 5.578 -1.071 -0.878; H 4.270 -0.529 -1.519; O 2.355 -1.228 3.128; H 2.983 -0.882 3.780; H 1.597 -1.619 3.644; O 3.703 1.991 -5.301; H 4.665 1.949 -5.412; H 3.527 1.462 -4.498; O -0.387 -3.651 2.064; H 0.341 -4.303 1.927; H -1.247 -4.107 1.870"}], "run_times": ["a search by a learned potential (OrbMol-v2, with a cheap continuum), with single points by B3LYP-D4 in C-PCM water in PySCF (21 atoms): 432 s on 16 vCPUs (AMD EPYC).", "relaxation of the likeliest forms by B3LYP-D4 in C-PCM water, in PySCF, 2 runs (21 to 24 atoms): 774 to 1,090 s each on 8 vCPUs (AMD EPYC).", "a search by a learned potential (OrbMol-v2, with a cheap continuum), with single points and forces by B3LYP-D4 in C-PCM water in PySCF, 3 runs (21 to 25 atoms): 401 to 914 s each on 16 vCPUs (AMD EPYC, Intel Xeon).", "a search by a learned potential (OrbMol-v2, with a cheap continuum), with single points by B3LYP-D4 in C-PCM water in PySCF, 2 runs (3 to 4 atoms): 18 to 36 s each on 8 vCPUs (AMD EPYC).", "relaxation of the likeliest forms by B3LYP-D4 in C-PCM water, in PySCF, 2 runs (3 to 4 atoms): 17 to 21 s each on 4 vCPUs (AMD EPYC).", "vibrations by B3LYP-D4 in C-PCM water, in PySCF, 2 runs (3 to 4 atoms): 5 to 14 s each on 4 vCPUs (AMD EPYC, Intel Xeon).", "def2-TZVPD single points in PySCF, in four functionals in SMD water, and in ωB97M-V also in C-PCM and a vacuum, 8 runs (3 to 21 atoms): 11 to 1,075 s each on 4 vCPUs (AMD EPYC, Intel Xeon).", "def2-TZVPD single points in PySCF, in four functionals in SMD water, and in ωB97M-V also in C-PCM and a vacuum, 6 runs (19 to 25 atoms): 643 to 1,142 s each on 8 vCPUs (AMD EPYC, Intel Xeon).", "vibrations by B3LYP-D4 in C-PCM water, in PySCF, 6 runs (18 to 25 atoms): 363 to 1,384 s each on 16 vCPUs (AMD EPYC).", "a search of outer waters by a learned potential (OrbMol-v2, with a cheap continuum), 9 runs (40 to 61 atoms): 620 to 1,772 s each on 32 vCPUs (AMD EPYC).", "relaxation with outer waters by B3LYP-D4 in C-PCM water, in PySCF, 5 runs (40 to 57 atoms): 320 to 1,128 s each on 16 vCPUs (AMD EPYC, Intel Xeon).", "def2-TZVPD single points in PySCF, in three functionals in SMD water, 4 runs (55 to 58 atoms): 1,009 to 1,269 s each on 32 vCPUs (AMD EPYC).", "vibrations with outer waters by B3LYP-D4 in C-PCM water, in PySCF, 10 runs (40 to 58 atoms): 1,091 to 5,054 s each on 32 vCPUs (AMD EPYC, Intel Xeon).", "def2-TZVPD single points in PySCF, in three functionals in SMD water, 3 runs (40 atoms): 1,095 to 1,129 s each on 8 vCPUs (Intel Xeon).", "relaxation of the likeliest forms by B3LYP-D4 in C-PCM water, in PySCF (25 atoms): 1,455 s on 16 vCPUs (AMD EPYC).", "a search for forms with more bound waters by a learned potential (OrbMol-v2, with a cheap continuum), with single points by B3LYP-D4 in C-PCM water in PySCF (25 atoms): 74 s on 8 vCPUs (Intel Xeon).", "relaxation with outer waters by B3LYP-D4 in C-PCM water, in PySCF, 4 runs (55 to 61 atoms): 1,169 to 3,242 s each on 32 vCPUs (AMD EPYC)."]}